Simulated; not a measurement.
{"formula": "Bi2O2(SO3)", "space_group": "P1", "property": "piezoelectric response", "method": {"name": "r²SCAN, from the Berry phases and stresses of strained cells, the Born charges and the vibrations at Γ, at 0 K", "program": "dft", "known_error": "In our tests of r²SCAN on three crystals like wurtzite, d₃₃ was 2 to 20% from the measured one, and a soft crystal's coefficients, or those whose electrons' and atoms' parts largely cancel, can be much further off."}, "notes": ["The coefficients are the independent ones of one domain, in Voigt's notation, with x along a and y in the plane of a and b. e is for a held strain, and d for a free crystal.", "The values leave out spin–orbit coupling.", "The remaining notes are on the crystal's structure and ground state.", "With spin–orbit coupling a gap in r²SCAN is usually too narrow, so it needn't be nearer the real one than the gap without."], "values": {"largest_longitudinal_e_C_per_m2": 3.85, "largest_longitudinal_d_pC_per_N": 52.2, "largest_shear_d_pC_per_N": 70.5, "size_of_hydrostatic_d_pC_per_N": 44.3, "largest_longitudinal_g_mV_m_per_N": 130, "largest_thickness_coupling_k2_percent": 43.0, "largest_shear_thickness_coupling_k2_percent": 25.7, "largest_clamped_film_e31f_C_per_m2": 1.67, "largest_harvesting_figure_GPa": 8.8, "e_C_per_m2": {"e11": -1.89, "e12": -0.67, "e13": -0.52, "e14": -0.13, "e15": 0.39, "e16": 1.58, "e21": 1.19, "e22": 3.18, "e23": 0.78, "e24": 0.0, "e25": -0.29, "e26": -0.33, "e31": -0.46, "e32": 0.57, "e33": -1.07, "e34": 0.56, "e35": -0.55, "e36": 0.12}, "d_pC_per_N": {"d11": -21.2, "d12": -5.4, "d13": 3.2, "d14": -5.8, "d15": 4.1, "d16": 51.7, "d21": 5.5, "d22": 43.1, "d23": -11.9, "d24": 6.7, "d25": 1.2, "d26": -15.6, "d31": -2.9, "d32": 17.2, "d33": -22.8, "d34": 19.8, "d35": -12.7, "d36": 3.4}}, "structure": {"cell": {"a": 4.154, "b": 4.244, "c": 6.966, "alpha": 105.49, "beta": 99.94, "gamma": 91.96}, "sites": [["Bi", "1a", 0, 0, 0], ["Bi", "1a", 0.4468, 0.3031, 0.6461], ["S", "1a", 0.7728, 0.5713, 0.3531], ["O", "1a", 0.1379, 0.5208, 0.3791], ["O", "1a", 0.5254, 0.8237, 0.8094], ["O", "1a", 0.644, 0.3762, 0.128], ["O", "1a", 0.7464, 0.9236, 0.355], ["O", "1a", 1.0029, 0.3303, 0.8113]], "relaxed_in": "r²SCAN", "starting_structure": "a calculated one from the Alexandria database"}, "ground_state": {"method": "r²SCAN", "program": "dft", "energy_above_hull_meV_per_atom": 102, "magnetic_order": "none"}, "notes_on_the_results": {"notes": ["Elastic constants, with the atoms free and no field: C₁₁ = 108, C₁₂ = 26.5, C₁₃ = 26.6, C₂₂ = 83.2, C₂₃ = 37.9, C₃₃ = 87.4, C₄₄ = 35.3, C₅₅ = 38.8 and C₆₆ = 34.5 GPa, among others.", "The longitudinal e is largest in size along (x, y, z) = (−0.65, 0.75, 0.11), at +3.85 C/m². Of that, −0.10 comes from the electrons with the atoms held, and +3.95 from the atoms' shifts, to which the vibration at 190 cm⁻¹ (85% O and 11% Bi, by kinetic energy) gives +2.33.", "A plate's most nearly longitudinal thickness vibration has a coupling k² of up to 43.0%, with the plate's normal along (x, y, z) = (−0.35, 0.94, 0.00). Along it, the static permittivity with the cell held is 24.6, and the stiffness against stretching is 79 GPa. A shear thickness vibration's k² is up to 25.7%, with the normal along (x, y, z) = (0.13, 0.69, 0.71). Its motion is along (x, y, z) = (0.07, −0.68, 0.73), with an e of 1.39 C/m² in size and a stiffness at zero field of 24.3 GPa. The static permittivity along that normal is 26.1.", "In a film that its substrate holds in the plane, the transverse coefficient e₃₁,f, which is the charge on its faces for a stretch in the plane, is up to 1.67 C/m² in size, with the film's normal along (x, y, z) = (0.80, 0.00, 0.60). With that normal, e₃₁,f is −1.67 C/m² for a stretch along (x, y, z) = (−0.54, 0.43, 0.72), against +0.50 for one across that. Of the −1.67, 0.00 comes from the electrons with the atoms held, and −1.67 from the atoms' shifts, to which the vibration at 190 cm⁻¹ (85% O and 11% Bi, by kinetic energy) gives −1.17. The harvesting figure e₃₁,f²/ε is up to 8.8 GPa, with the normal along (x, y, z) = (0.47, −0.52, 0.71), where e₃₁,f is 1.63 C/m² in size and the film's relative permittivity is 34.2.", "In size, the largest longitudinal d is 52.2 pC/N, along (x, y, z) = (−0.54, 0.83, 0.12). The largest voltage coefficient g of a plate with electrodes on its faces, which is d over the free crystal's permittivity, both along its normal, is 130 mV m/N, along (x, y, z) = (−0.15, 0.98, 0.09). The largest shear coefficient of any cut is 70.5 pC/N in size, with the field along (x, y, z) = (−0.20, 0.61, 0.77), and the shear in a plane that contains the field. The hydrostatic coefficient, which is the polarisation that an equal pressure on all sides gives, is 44.3 pC/N in size.", "The remaining notes are on the crystal's structure and ground state.", "Without spin–orbit coupling, a wide gap in r²SCAN of an oxide of Bi is typically within about 10% of the measured edge of absorption."]}, "run_times": {"this_property": ["r²SCAN DFPT Γ-point phonons, permittivity and Born charges with their ground state (8 atoms, 90 k-points, further k-points of its own for the field's response): 36 s on 16 vCPUs (AMD EPYC).", "r²SCAN DFPT Γ-point phonons with their ground state (8 atoms, 336 k-points): 54 s on 16 vCPUs (AMD EPYC).", "r²SCAN single point with Berry-phase polarisation, 13 runs (8 atoms, 144 k-points): 25 to 37 s each on 4 vCPUs (AMD EPYC), summing to 6.8 min.", "Together these used 51 vCPU-minutes."]}}